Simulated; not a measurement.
{"series": "Exchange of X in CoX3 with H2O, in the gas", "what_changes": "the ligand X", "about": "These values are gathered from the members' own records, and the series may have further members that aren't given here. A pair of members is compared in the methods that have both. The methods disagree on it if two put it in opposite orders, each by more than any stated margin, and it's otherwise too close to tell if one is within that margin. Signs are counted likewise. A percentage is null where the mean size is within the margin. Agreement between methods doesn't show that they're right.", "quantities": [{"quantity": "the reaction's enthalpy at 298 K, in kJ/mol", "methods_and_checks": ["Single points, in Gaussian bases, on PBE0-D3(BJ) structures, with shared vibrational and spin–orbit terms. CCSD(T) is in a triple-zeta basis, with MP2's correction to quadruple zeta. A member may never have been made. The check that follows covers only the members that are marked as within it. On 30 measured exchange enthalpies (nearly all the mean, per ligand, of replacing all of a centre's halides, methyls or hydrides with HF or water), ωB97M-V is off by a mean of 5 kJ/mol (11%), and passes the marks that were set beforehand."], "members": [{"member": "Co(acac)3 (X = acac, acetylacetonato)", "note": "In ωB97M-V the quintet of Co(OH)(acac)2 is only 9 kJ/mol higher, which is too little to be sure of its spin.", "ωB97M-V": 132.7, "PBE0-D3(BJ)": 99.0, "r²SCAN-D4": 130.4, "ωB97M(2)": 162.0}, {"member": "Co(hfac)3 (X = hfac, hexafluoroacetylacetonato)", "note": "The methods disagree on the spin of Co(OH)(hfac)2: the quintet is lower in PBE0-D3(BJ). Every value is for the triplet. The methods disagree on the spin of Co(OH)(hfac)2: the singlet is lower in ωB97M(2). Every value is for the triplet. Its own record has more doubts.", "ωB97M-V": 151.1, "PBE0-D3(BJ)": 119.9, "r²SCAN-D4": 154.4, "ωB97M(2)": 179.1}, {"member": "Co(Me-amd)3 (X = Me-amd, N,N'-dimethylacetamidinato)", "note": "The reaction energy by ωB97M(2) lies 41 kJ/mol outside the range of ωB97M-V, PBE0-D3(BJ) and r²SCAN-D4. Either side may be wrong, as where one determinant describes a species badly. Its own record has more doubts.", "ωB97M-V": 76.8, "PBE0-D3(BJ)": 59.9, "r²SCAN-D4": 71.1, "ωB97M(2)": 118.3}, {"member": "Co(iPr-amd)3 (X = iPr-amd, N,N'-diisopropylacetamidinato)", "note": "The methods disagree on the spin of Co(OH)(iPr-amd)2: the broken-symmetry singlet (a mixture of spins, with ⟨S²⟩ = 0.43 in ωB97M-V) is lower in ωB97M(2). Every value is for the triplet. Its own record has more doubts.", "ωB97M-V": 69.4, "PBE0-D3(BJ)": 33.6, "r²SCAN-D4": 43.1, "ωB97M(2)": 100.7}, {"member": "Co(dmap)3 (X = dmap, 1-dimethylamino-2-propoxo)", "note": "The methods disagree on the spin of Co(dmap)3: the quintet is lower in PBE0-D3(BJ). Every value is for the triplet. The methods disagree on the spin of Co(OH)(dmap)2: the quintet is lower in PBE0-D3(BJ). Every value is for the triplet. ", "ωB97M-V": 3.5, "PBE0-D3(BJ)": 3.4, "r²SCAN-D4": 5.4, "ωB97M(2)": 4.6}], "agreement": {"margin": 4.0, "all methods": {"on_each_member's_sign": {"agree": 4, "disagree": 0, "too_close_to_tell": 1}, "on_each_pair's_order": {"agree": 10, "disagree": 0}}, "PBE0-D3(BJ) against ωB97M-V": {"on_each_member's_sign": {"agree": 4, "disagree": 0, "too_close_to_tell": 1}, "on_each_pair's_order": {"agree": 10, "disagree": 0}, "mean_difference": -23.5, "mean_absolute_difference_as_percent_of_the_mean_size": 27.2, "mean_absolute_difference_in_changes_between_members_as_percent_of_their_mean_size": 24.6}, "r²SCAN-D4 against ωB97M-V": {"on_each_member's_sign": {"agree": 4, "disagree": 0, "too_close_to_tell": 1}, "on_each_pair's_order": {"agree": 10, "disagree": 0}, "mean_difference": -5.82, "mean_absolute_difference_as_percent_of_the_mean_size": 9.1, "mean_absolute_difference_in_changes_between_members_as_percent_of_their_mean_size": 18.6}, "ωB97M(2) against ωB97M-V": {"on_each_member's_sign": {"agree": 4, "disagree": 0, "too_close_to_tell": 1}, "on_each_pair's_order": {"agree": 10, "disagree": 0}, "mean_difference": 26.2, "mean_absolute_difference_as_percent_of_the_mean_size": 30.3, "mean_absolute_difference_in_changes_between_members_as_percent_of_their_mean_size": 23.5}}}, {"quantity": "the saddle point's enthalpy over the separate reactants at 298 K, in kJ/mol", "methods_and_checks": ["Single points, in Gaussian bases, on PBE0-D3(BJ) structures, with shared vibrational and spin–orbit terms. CCSD(T) is in a triple-zeta basis, with MP2's correction to quadruple zeta. A member may never have been made. The check that follows covers only the members that are marked as within it. A check on 9 measured activation energies (of β-hydride elimination from alkyls of B, Al and Ga, and of the decay of SiH4, Si2H6 and GeH4) missed its marks, as only 5 gave a saddle in PBE0. With ωB97M-V added for such saddles, 9 of the same cases give one, and ωB97M-V is off by a mean of 10 kJ/mol (6.3%), and most on Si2H6, whose saddle lies under its products. Its changes between like molecules are 83% off, and too few are clear for a verdict. Any complex of the two reactants isn't calculated here. Where a Lewis acid meets a base such as NH3 or H2O, the barrier from their complex can be higher by 100 kJ/mol or more."], "members": [{"member": "Co(acac)3 (X = acac, acetylacetonato)", "note": "PBE0-D3(BJ) gave no saddle here that could be followed down to both sides, so for this barrier the structures and vibrations of the saddle and the reactants are ωB97M-V's. The saddle is a singlet, and leads to products of that spin or to their complex. Reaching the triplet product needs a change of spin, and a saddle in that spin may lie lower. In enthalpy the saddle lies below the separate products, so parting those takes more than this barrier. In ωB97M-V the quintet of Co(OH)(acac)2 is only 9 kJ/mol higher, which is too little to be sure of its spin.", "ωB97M-V": 107.1, "PBE0-D3(BJ)": 108.0, "r²SCAN-D4": 109.1, "ωB97M(2)": 112.9}, {"member": "Co(Me-amd)3 (X = Me-amd, N,N'-dimethylacetamidinato)", "note": "The saddle is a singlet, and leads to products of that spin or to their complex. Reaching the triplet product needs a change of spin, and a saddle in that spin may lie lower. In enthalpy the saddle lies below the separate products, so parting those takes more than this barrier. The reaction energy by ωB97M(2) lies 41 kJ/mol outside the range of ωB97M-V, PBE0-D3(BJ) and r²SCAN-D4. Either side may be wrong, as where one determinant describes a species badly. The DFT code warned of the saddle in r²SCAN-D4 (changed spin, unstable start), so that method's value is less sure.", "ωB97M-V": 41.6, "PBE0-D3(BJ)": 41.7, "r²SCAN-D4": 36.2, "ωB97M(2)": 45.7}, {"member": "Co(iPr-amd)3 (X = iPr-amd, N,N'-diisopropylacetamidinato)", "note": "The saddle is a singlet, and leads to products of that spin or to their complex. Reaching the triplet product needs a change of spin, and a saddle in that spin may lie lower. The methods disagree on the spin of Co(OH)(iPr-amd)2: the broken-symmetry singlet (a mixture of spins, with ⟨S²⟩ = 0.43 in ωB97M-V) is lower in ωB97M(2). Every value is for the triplet. In ωB97M-V, the saddle is a mixture of spins (⟨S²⟩ is 0.29, against 0.00 for a pure singlet), and its energy isn't corrected for that. The DFT code warned of the saddle in r²SCAN-D4 (changed spin), so that method's value is less sure.", "ωB97M-V": 82.7, "PBE0-D3(BJ)": 67.9, "r²SCAN-D4": 60.3, "ωB97M(2)": 93.6}, {"member": "Co(dmap)3 (X = dmap, 1-dimethylamino-2-propoxo)", "note": "The methods disagree on the spin of Co(dmap)3: the quintet is lower in PBE0-D3(BJ). Every value is for the triplet. Its own record has more doubts. ", "ωB97M-V": 19.7, "PBE0-D3(BJ)": 11.7, "r²SCAN-D4": 3.2, "ωB97M(2)": 31.9}], "agreement": {"margin": 4.0, "all methods": {"on_each_member's_sign": {"agree": 3, "disagree": 0, "too_close_to_tell": 1}, "on_each_pair's_order": {"agree": 6, "disagree": 0}}, "PBE0-D3(BJ) against ωB97M-V": {"on_each_member's_sign": {"agree": 4, "disagree": 0}, "on_each_pair's_order": {"agree": 6, "disagree": 0}, "mean_difference": -5.45, "mean_absolute_difference_as_percent_of_the_mean_size": 9.5, "mean_absolute_difference_in_changes_between_members_as_percent_of_their_mean_size": 18.2}, "r²SCAN-D4 against ωB97M-V": {"on_each_member's_sign": {"agree": 3, "disagree": 0, "too_close_to_tell": 1}, "on_each_pair's_order": {"agree": 6, "disagree": 0}, "mean_difference": -10.6, "mean_absolute_difference_as_percent_of_the_mean_size": 18.4, "mean_absolute_difference_in_changes_between_members_as_percent_of_their_mean_size": 27.8}, "ωB97M(2) against ωB97M-V": {"on_each_member's_sign": {"agree": 4, "disagree": 0}, "on_each_pair's_order": {"agree": 6, "disagree": 0}, "mean_difference": 8.25, "mean_absolute_difference_as_percent_of_the_mean_size": 13.1, "mean_absolute_difference_in_changes_between_members_as_percent_of_their_mean_size": 9.7}}}]}